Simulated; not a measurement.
{"fragment": "TiF4", "formula": "TiF4", "covered_by": "H*, 12 in the cell, or 8.8 a nm²", "face": "γ-TiAl(110)", "about": "Part of a network of reactions for the thermal atomic layer deposition of TiAl on itself. The slab was cut from the crystal at rev-vdW-DF2's lattice (a = 2.808, c = 4.064 Å), and is 8.4 Å thick, with its lowest 57% of atoms held and Al outermost. Its indices are those of the usual four-atom cell, whose a is √2 times that one. In rev-vdW-DF2 it had the lowest surface energy, by only 1 to 3%, of 8 endings of 5 low-index faces that aren't polar, each in its smallest cell, at chemical potentials midway between those of the film's equilibria with its two neighbouring solids. In rev-vdW-DF2's tests of this slab with Cl, CO and an adatom, a finer k-mesh than the energies' moved an energy of adsorption by up to 0.02 eV (1.3%), a wider cell (where the site was the same) by 0.02 eV (1.4%), and more held layers by 0.09 eV (6.0%), where the percentages are of those energies' mean size. The film is taken to be this form of the crystal, though it may grow in another, or be amorphous. The clean slab has no moment in rev-vdW-DF2, but r²SCAN+rVV10 has a magnetic state that is 5 meV an atom lower, which isn't used.", "method": "Plane-wave PAW DFT in our DFT code. rev-vdW-DF2 made the structures and vibrations, from starts that learned potentials proposed, and r²SCAN+rVV10, optB88-vdW and RPBE are single points on those structures. optB88-vdW is close kin to rev-vdW-DF2, so their agreement shows little. RPBE has no dispersion, so it binds large fragments too weakly, to the slab and to each other. A star marks what is adsorbed. Energies are electronic, with no zero-point energy unless they say so. PET-MAD ran with D3 dispersion. The slab is Al48Ti36, with its lowest 48 atoms held, in a cell of 1.37 nm² by 27.5 Å, with a dipole correction. Its k-mesh is 2×2 shifted for structures and 3×3 for energies, which are extrapolated from a Gaussian smearing of 0.2 eV. Each energy had a search for lower electronic states. rev-vdW-DF2's also tested for a magnet, and the other methods have spin only where it found one. In a bond or a structure the slab's atoms are marked (s) and the layer's (l), and z is from the slab's highest atom under the layer alone. Atoms count as bonded within 1.22 times the sum of their covalent radii plus 0.1 Å, and hollows of different stacking aren't told apart. Wavenumbers are with the slab held still, so by the reduced mass the stretch of a bond to one of its atoms is too low, by up to about half where that atom is much the lighter. The layer is held still too, so the stretch of a heavy atom's bond to one of its light atoms can be several times too low. The layer's copies are spectators, and whatever the equation names is added to them. Every structure has that same count, which stay whole on the slab but are arranged anew, and its energy is taken against the layer alone, as its own search arranged it, which needn't be the lowest way. What is added can squeeze the spectators into the rest of a small cell, which can cost more than on a wide face at this coverage. Only a metal atom that is added, bare or in a complex, may bond to spectators, and not if one of its ligands is their like. Any other bond to one counts as another species, and so as another step. Whether such a layer would form, or last at a process's temperature, isn't tested here.", "the_layer_alone_in_rev-vdW-DF2": {"copies_by_their_bonds": {"H to 1 Al and 2 Ti": 12}}, "known_errors": ["Against 9 binding energies of H, O and small molecules on Ru, Rh and Ir, derived from measurements, the mean absolute error was 0.33 eV (29% of the mean size) in rev-vdW-DF2, 0.49 (43%) in r²SCAN+rVV10, 0.33 (29%) in optB88-vdW and 0.29 (25%) in RPBE. In rev-vdW-DF2, all of them were too strong. RPBE's error is mostly that of NH₃ and two alkanes, which it binds too weakly or not at all. In rev-vdW-DF2, 7 differences between them of over 0.2 eV (0.61 on average) were 25% off, and 100% had the right sign. So rev-vdW-DF2 missed our pass mark (0.2 eV and 25%, with differences under 50% off and 85% right in sign). Trends between faces are barely tested. No measured case had a halogen, a precursor or a large ligand, or was on Mo or a compound.", "In all 26 whole reactions that were checked against tabulated enthalpies (of metal halides, carbonyls and RuO₄), all four methods put the way from the gaseous precursor to the film too far uphill, by a mean 1.6 to 1.9 eV a molecule (47% to 57% of the mean size). Their spread doesn't show this error, and how it's shared among the steps is unknown.", "That check is of clean faces. Among spectators only two values were checked, water's binding among O on Ru and CO's barrier to burning among O on Rh (with 0.44 of a layer, against the measured 0.5), and the mean absolute error was 0.18 eV (20% of the mean size) in rev-vdW-DF2, 0.33 (37%) in r²SCAN+rVV10, 0.18 (21%) in optB88-vdW and 0.27 (30%) in RPBE. These are too few for a pass.", "A lower arrangement may exist. A fragment that is no step's reactant has seldom had such a start.", "Of 161 random states and tops on covered faces, a search twice as long from another seed found one lower by over 0.1 eV for 29 (18%), by 1.12 eV at most, and only a higher one for 25. It found one for 1 of the 2 that had none.", "In 14 random cases with no spin in the narrower cells, VASP's r²SCAN+rVV10 gave the saddles' heights over their two ends within 0.008 eV of this program's on average (1.0% of their mean size), and 0.04 eV at worst."], "search": "The learned potential PET-MAD relaxed 56 starts, and then 32 changes to the lowest. The starts brought the free molecule down onto the layer or into a hole in it, or took its poses from the clean face, so a lower form may lie behind a barrier. Another learned potential relaxed the lowest again. DFT relaxed 4 of the proposed structures.", "reaction": "TiF4(g) → TiF4*", "its_energy_eV": {"covered": {"rev-vdW-DF2": -2.52, "r²SCAN+rVV10": -2.85, "optB88-vdW": -2.88, "RPBE": -1.78, "range": "1.10 eV, 44% of their mean size (0.36 eV without RPBE)", "signs": "agree"}, "clean": {"rev-vdW-DF2": -2.5, "r²SCAN+rVV10": -2.9, "optB88-vdW": -2.66, "RPBE": -1.49}}, "rise_from_the_clean_face_eV": {"rev-vdW-DF2": -0.01, "r²SCAN+rVV10": 0.05, "optB88-vdW": -0.22, "RPBE": -0.29, "range": "0.34 eV, 239% of their mean size (0.27 eV without RPBE)", "signs": "differ"}, "entrance": "PET-MAD pressed the molecule through the layer onto the slab and lifted it off in several ways, and DFT relaxed only the highest point of the lowest one or two, with the height of its centre held and springs that keep its bonds from stretching far, which can raise it. A point whose layer then moved by over 0.8 Å is passed over, so the easiest way in may be lower. It lay 1.9 Å from the slab, and at -0.46 eV against the free molecule in rev-vdW-DF2. So no clear barrier over the gas was seen, but the potential may hide one further in. The layer moved by up to 0.3 Å in that relaxation, so a point further in may lie higher.", "in_rev-vdW-DF2": {"bonded": "Ti to 4 Al and 1 Ti; F to 1 Al (×4)", "bonded_on_the_clean_face": "Ti to 4 Al and 1 Ti; F to 1 Al (×4)", "bonds_to_the_slab_Å": {"Ti1–Ti(s)": [2.73], "Ti1–Al(s)": [2.76, 2.76, 2.77, 2.77], "F2–Al(s)": [1.85], "F3–Al(s)": [1.85], "F4–Al(s)": [1.85], "F5–Al(s)": [1.84]}, "own_bonds_Å": {"Ti1–F2": 1.99, "Ti1–F3": 2.0, "Ti1–F4": 2.01, "Ti1–F5": 1.99}, "bader_charge_e": -2.06, "bader_charges_e": {"Ti1": 1.3, "F2": -0.84, "F3": -0.84, "F4": -0.85, "F5": -0.84}, "work_function_eV": {"the_layer_alone": 3.82, "with_it": 4.6}, "to_the_nearest_spectators_Å": ["F5–H(l) 2.85", "F2–H(l) 2.85", "F3–H(l) 2.88"], "structure_Å": "Ti1 0.00 0.00 1.56; F2 -1.45 1.31 1.95; F3 1.46 -1.32 1.93; F4 -1.44 -1.35 1.94; F5 1.43 1.33 1.95; Ti(s) -0.01 0.04 -1.17; Al(s) -1.84 -1.51 0.15; Al(s) 1.86 -1.46 0.13; Al(s) -1.80 1.55 0.16; Al(s) 1.81 1.57 0.16; H(l) 3.62 1.47 0.12; H(l) -3.62 1.44 0.12; H(l) 3.67 -1.28 0.09"}, "run_times": ["a search for a fragment's layers with the learned potential PET-MAD (116 atoms): 2,488 s on 16 vCPUs (AMD EPYC).", "anneals by molecular dynamics, and relaxations with a learned potential, and not DFT (96 atoms): 141 s on one shared H100.", "relaxations with a learned potential, and not DFT, 2 runs (96 to 101 atoms): 1 s each on one shared H100.", "rev-vdW-DF2 relaxation of a slab in our DFT code, 9 runs (96 to 101 atoms): 57 to 471 s each on 16 vCPUs (AMD EPYC, Intel Xeon).", "rev-vdW-DF2 single point on a slab in our DFT code, with a search for lower electronic states, 5 runs (96 to 101 atoms): 23 to 331 s each on 16 vCPUs (AMD EPYC, Intel Xeon).", "a search for a fragment's poses with the learned potential PET-MAD (89 atoms): 943 s on 16 vCPUs (AMD EPYC).", "a search for a fragment's poses among spectators with the learned potential PET-MAD (101 atoms): 411 s on 16 vCPUs (AMD EPYC).", "r²SCAN+rVV10 single point on a slab in our DFT code, with a search for lower electronic states, 3 runs (96 to 101 atoms): 229 to 417 s each on 16 vCPUs (Intel Xeon).", "optB88-vdW single point on a slab in our DFT code, with a search for lower electronic states, 2 runs (96 to 101 atoms): 59 to 89 s each on 16 vCPUs (AMD EPYC, Intel Xeon).", "RPBE single point on a slab in our DFT code, with a search for lower electronic states, 2 runs (96 to 101 atoms): 47 to 61 s each on 16 vCPUs (AMD EPYC, Intel Xeon).", "rev-vdW-DF2 force constants of an adsorbate by finite differences in our DFT code (101 atoms): 334 s on 16 vCPUs (AMD EPYC).", "rev-vdW-DF2 relaxation with a molecule's height held in our DFT code, with the learned potential PET-MAD choosing the steps, 2 runs (101 atoms): 106 to 889 s each on 16 vCPUs (AMD EPYC, Intel Xeon).", "rev-vdW-DF2 single point on a slab in our DFT code, with a search for lower electronic states (101 atoms): 292 s on 32 vCPUs (AMD EPYC).", "optB88-vdW single point on a slab in our DFT code, with a search for lower electronic states (101 atoms): 199 s on 32 vCPUs (AMD EPYC).", "RPBE single point on a slab in our DFT code, with a search for lower electronic states (101 atoms): 189 s on 32 vCPUs (AMD EPYC)."]}